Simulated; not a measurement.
{"formula": "C22H14O3", "space_group": "Cc", "property": "electric field gradients and quadrupole couplings", "method": {"name": "r²SCAN+rVV10", "program": "dft", "known_error": "In our tests on 74 crystals, 83 quadrupole couplings of various elements lay typically 10% from the measured ones, and within 25% four times in five, though small ones can be far off."}, "notes": ["The gradients are for atoms at rest. Vzz is the tensor's principal value of largest size. A coupling is the size of eQVzz/h, for the isotope's tabulated quadrupole moment Q (Stone, IAEA, INDC(NDS)-0833, 2021). A site's number counts its element's sites in the structure's order.", "Our tests had no ²H. Where water or a CH₃, NH₃ or NH₄ group turns, a measured coupling is an average, and can be far smaller.", "The remaining notes are on the crystal's structure and ground state.", "In a crystal of molecules, the gap in r²SCAN+rVV10 was typically 35 to 45% narrower than by G₀W₀ in our tests."], "caution": "Some of these results are doubtful; see the notes after them.", "values": {"sites": {"C1": {"Vzz_1e21_V_per_m2": -3.73, "asymmetry": 0.06}, "C2": {"Vzz_1e21_V_per_m2": 3.31, "asymmetry": 0.12}, "C3": {"Vzz_1e21_V_per_m2": 2.12, "asymmetry": 0.29}, "C4": {"Vzz_1e21_V_per_m2": 4.13, "asymmetry": 0.57}, "C5": {"Vzz_1e21_V_per_m2": -2.57, "asymmetry": 0.21}, "C6": {"Vzz_1e21_V_per_m2": -2.55, "asymmetry": 0.51}, "C7": {"Vzz_1e21_V_per_m2": 3.0, "asymmetry": 0.22}, "C8": {"Vzz_1e21_V_per_m2": 3.21, "asymmetry": 0.35}, "C9": {"Vzz_1e21_V_per_m2": 3.85, "asymmetry": 0.26}, "C10": {"Vzz_1e21_V_per_m2": 2.91, "asymmetry": 0.18}, "C11": {"Vzz_1e21_V_per_m2": 1.4, "asymmetry": 0.27}, "C12": {"Vzz_1e21_V_per_m2": 2.62, "asymmetry": 0.31}, "C13": {"Vzz_1e21_V_per_m2": 1.69, "asymmetry": 0.11}, "C14": {"Vzz_1e21_V_per_m2": 3.11, "asymmetry": 0.23}, "C15": {"Vzz_1e21_V_per_m2": 2.83, "asymmetry": 0.19}, "C16": {"Vzz_1e21_V_per_m2": 2.71, "asymmetry": 0.13}, "C17": {"Vzz_1e21_V_per_m2": -4.0, "asymmetry": 0.16}, "C18": {"Vzz_1e21_V_per_m2": -3.88, "asymmetry": 0.33}, "C19": {"Vzz_1e21_V_per_m2": 2.09, "asymmetry": 0.32}, "C20": {"Vzz_1e21_V_per_m2": 1.56, "asymmetry": 0.94}, "C21": {"Vzz_1e21_V_per_m2": 3.33, "asymmetry": 0.18}, "C22": {"Vzz_1e21_V_per_m2": 2.32, "asymmetry": 0.53}, "H1": {"Vzz_1e21_V_per_m2": 2.82, "asymmetry": 0.07, "isotope": "2H", "quadrupole_coupling_size_MHz": 0.195, "highest_NQR_line_MHz": 0.15}, "H2": {"Vzz_1e21_V_per_m2": 2.88, "asymmetry": 0.07, "isotope": "2H", "quadrupole_coupling_size_MHz": 0.199, "highest_NQR_line_MHz": 0.153}, "H3": {"Vzz_1e21_V_per_m2": 2.88, "asymmetry": 0.06, "isotope": "2H", "quadrupole_coupling_size_MHz": 0.199, "highest_NQR_line_MHz": 0.152}, "H4": {"Vzz_1e21_V_per_m2": 2.83, "asymmetry": 0.1, "isotope": "2H", "quadrupole_coupling_size_MHz": 0.195, "highest_NQR_line_MHz": 0.151}, "H5": {"Vzz_1e21_V_per_m2": 2.38, "asymmetry": 0.08, "isotope": "2H", "quadrupole_coupling_size_MHz": 0.165, "highest_NQR_line_MHz": 0.127}, "H6": {"Vzz_1e21_V_per_m2": 2.61, "asymmetry": 0.08, "isotope": "2H", "quadrupole_coupling_size_MHz": 0.181, "highest_NQR_line_MHz": 0.139}, "H7": {"Vzz_1e21_V_per_m2": 3.11, "asymmetry": 0.02, "isotope": "2H", "quadrupole_coupling_size_MHz": 0.215, "highest_NQR_line_MHz": 0.162}, "H8": {"Vzz_1e21_V_per_m2": 2.86, "asymmetry": 0.06, "isotope": "2H", "quadrupole_coupling_size_MHz": 0.198, "highest_NQR_line_MHz": 0.151}, "H9": {"Vzz_1e21_V_per_m2": 2.83, "asymmetry": 0.04, "isotope": "2H", "quadrupole_coupling_size_MHz": 0.196, "highest_NQR_line_MHz": 0.149}, "H10": {"Vzz_1e21_V_per_m2": 2.96, "asymmetry": 0.09, "isotope": "2H", "quadrupole_coupling_size_MHz": 0.205, "highest_NQR_line_MHz": 0.158}, "H11": {"Vzz_1e21_V_per_m2": 2.89, "asymmetry": 0.06, "isotope": "2H", "quadrupole_coupling_size_MHz": 0.2, "highest_NQR_line_MHz": 0.153}, "H12": {"Vzz_1e21_V_per_m2": 2.92, "asymmetry": 0.07, "isotope": "2H", "quadrupole_coupling_size_MHz": 0.202, "highest_NQR_line_MHz": 0.155}, "H13": {"Vzz_1e21_V_per_m2": 2.91, "asymmetry": 0.07, "isotope": "2H", "quadrupole_coupling_size_MHz": 0.201, "highest_NQR_line_MHz": 0.154}, "H14": {"Vzz_1e21_V_per_m2": 2.81, "asymmetry": 0.07, "isotope": "2H", "quadrupole_coupling_size_MHz": 0.194, "highest_NQR_line_MHz": 0.149}, "O1": {"Vzz_1e21_V_per_m2": 17.3, "asymmetry": 0.73, "Vzz_axis": "at 33° to its shortest bond (to C)", "isotope": "17O", "quadrupole_coupling_size_MHz": 10.7, "highest_NQR_line_MHz": 2.96}, "O2": {"Vzz_1e21_V_per_m2": -16.6, "asymmetry": 0.13, "Vzz_axis": "at 88° to its shortest bond (to C)", "isotope": "17O", "quadrupole_coupling_size_MHz": 10.3, "highest_NQR_line_MHz": 3.07}, "O3": {"Vzz_1e21_V_per_m2": 15.5, "asymmetry": 0.18, "Vzz_axis": "at 28° to its shortest bond (to C)", "isotope": "17O", "quadrupole_coupling_size_MHz": 9.59, "highest_NQR_line_MHz": 2.86}}}, "structure": {"cell": {"a": 15.181, "b": 4.634, "c": 21.509, "beta": 99.64}, "sites": [["C", "4a", 0, 0.0276, 0], ["C", "4a", 0.0118, 0.2711, 0.5922], ["C", "4a", 0.0484, 0.0638, 0.5575], ["C", "4a", 0.1198, 0.3194, 0.9799], ["C", "4a", 0.141, 0.5186, 0.9328], ["C", "4a", 0.1612, 0.3161, 0.3944], ["C", "4a", 0.231, 0.0986, 0.7744], ["C", "4a", 0.2432, 0.1052, 0.23], ["C", "4a", 0.2778, 0.447, 0.6337], ["C", "4a", 0.2974, 0.1521, 0.8269], ["C", "4a", 0.3088, 0.2328, 0.5943], ["C", "4a", 0.3241, 0.2622, 0.2356], ["C", "4a", 0.3413, 0.4738, 0.1903], ["C", "4a", 0.3763, -0.0012, 0.3341], ["C", "4a", 0.3802, 0.2048, 0.0126], ["C", "4a", 0.3917, 0.2051, 0.2888], ["C", "4a", 0.3906, 0.1075, 0.608], ["C", "4a", 0.4234, 0.3859, 0.7007], ["C", "4a", 0.4154, 0.4119, 0.978], ["C", "4a", 0.4276, 0.1094, 0.0708], ["C", "4a", 0.4744, 0.3546, 0.296], ["C", "4a", 0.4902, 0.4443, 0.7529], ["H", "4a", 0.0243, 0.1923, 0.837], ["H", "4a", 0.0522, 0.1759, 0.2576], ["H", "4a", 0.0505, 0.3429, 0.6363], ["H", "4a", 0.1132, 0.0262, 0.0763], ["H", "4a", 0.1305, 0.421, 0.0266], ["H", "4a", 0.1634, 0.1294, 0.9821], ["H", "4a", 0.1807, 0.1733, 0.3602], ["H", "4a", 0.1693, 0.2221, 0.7684], ["H", "4a", 0.1919, 0.1458, 0.1897], ["H", "4a", 0.2639, 0.1744, 0.5517], ["H", "4a", 0.2855, 0.3128, 0.8611], ["H", "4a", 0.3153, 0.1147, 0.9939], ["H", "4a", 0.3792, 0.4897, 0.9335], ["H", "4a", 0.4286, -0.0394, 0.3742], ["O", "4a", 0.0289, 0.2269, 0.962], ["O", "4a", 0.2021, 0.4451, 0.1195], ["O", "4a", 0.4468, 0.1808, 0.6614]], "relaxed_in": "r²SCAN+rVV10", "starting_structure": "a measured one from the Crystallography Open Database"}, "ground_state": {"method": "r²SCAN+rVV10", "program": "dft", "energy_above_hull_meV_per_atom": 271, "magnetic_order": "none"}, "notes_on_the_results": {"notes": ["By Löwdin's projections, O1's p orbital along the axis of Vzz holds 1.24 electrons, and the two across it 1.72 each on average; O2's p orbital along the axis of Vzz holds 1.85 electrons, and the two across it 1.47 each on average; O3's p orbital along the axis of Vzz holds 1.27 electrons, and the two across it 1.69 each on average. These counts move charge from anions to cations, so they compare only between sites with like neighbours, and to about 0.03 electron. In our tests such counts followed large changes of a gradient, but not always those of about 10%.", "Where the asymmetry is near 1, Vzz's sign and axis say little.", "The remaining notes are on the crystal's structure and ground state.", "Its volume ends 7% smaller than in the measured structure from which it began. The calculation leaves out thermal and zero-point expansion."]}, "run_times": {"this_property": ["r²SCAN+rVV10 single point with electric field gradients (78 atoms, 60 k-points): 24 s on 16 vCPUs (AMD EPYC).", "r²SCAN+rVV10 single point (78 atoms, 60 k-points): 88 s on 16 vCPUs (Intel Xeon).", "Together these used 30 vCPU-minutes."]}}